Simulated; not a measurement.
{"formula": "C7H10ClN3O3S", "space_group": "P-1", "property": "orbital make-up of the electronic states", "method": {"name": "r²SCAN+rVV10, with Löwdin's projections of the states", "program": "our DFT code", "known_error": "In our tests on 61 crystals, our DFT code and VASP agreed within 0.05 eV on a centre and 1 point on a share nine times in ten, but another choice of orbitals often changes a share by 10 to 60% of itself, and typically moves a centre by 0.1 eV, or by 0.3 for an early metal's d and 0.7 for a metal's p."}, "notes": ["Our DFT code projects the states on free atoms' orbitals, made orthogonal by Löwdin's method, and our own script averages over energy, so counts and shares are approximate.", "A shell's centre is the mean energy of the middle 80% of its filled states, over all its element's atoms, and its marks are the means around their 10% and 90% points. Its count includes its share of the bonds, so a formally empty shell has one too.", "Energies are from the valence-band top, and states are counted down to −12 eV. A shell may have gaps between its marks, so its centre is a mean and needn't be a level. Weight in a distant band can pull a mark far out, and the centre too.", "The shares of the highest filled and the lowest empty state are means over any states that are degenerate with them. Those within 0.3 eV can differ, since a flatter band nearby can outweigh that state.", "The rest of the states lies in shells that aren't named, such as most elements' outer s, or in no orbital, as between the atoms.", "The remaining notes are on the crystal's structure and ground state.", "In a crystal of molecules, the gap in r²SCAN+rVV10 was typically 35 to 45% narrower than by G₀W₀ in our tests."], "caution": "Some of these results are doubtful; see the notes after them.", "structure": {"cell": {"a": 7.046, "b": 7.288, "c": 11.307, "alpha": 79.75, "beta": 83.71, "gamma": 64.8}, "sites": [["C", "2i", 0.0327, 0.2668, 0.3869], ["C", "2i", 0.2172, 0.0853, 0.0517], ["C", "2i", 0.2339, 0.1433, 0.9285], ["C", "2i", 0.2518, 0.884, 0.0965], ["C", "2i", 0.2918, -0.0001, 0.8494], ["C", "2i", 0.3054, 0.7409, 0.0186], ["C", "2i", 0.3278, 0.7981, 0.896], ["H", "2i", 0.0395, 0.9844, 0.3834], ["H", "2i", 0.0747, 0.5288, 0.3742], ["H", "2i", 0.1747, 0.1991, 0.1113], ["H", "2i", 0.2498, 0.4855, 0.6142], ["H", "2i", 0.2607, 0.7211, 0.6071], ["H", "2i", 0.2352, 0.8403, 0.1924], ["H", "2i", 0.2847, -0.0093, 0.3763], ["H", "2i", 0.3059, 0.3004, 0.372], ["H", "2i", 0.3281, 0.5847, 0.0528], ["H", "2i", 0.3707, 0.6874, 0.8344], ["O", "2i", 0.0854, 0.1845, 0.6558], ["O", "2i", 0.402, 0.8715, 0.643], ["O", "2i", 0.4293, 0.1864, 0.6615], ["N", "2i", 0.1259, 0.066, 0.3832], ["N", "2i", 0.1472, 0.374, 0.3787], ["N", "2i", 0.176, 0.641, 0.599], ["S", "2i", 0.304, 0.0671, 0.6903], ["Cl", "2i", 0.1751, 0.3989, 0.8767]], "relaxed_in": "r²SCAN+rVV10", "starting_structure": "a measured one from the Crystallography Open Database"}, "values": {"filled_shells": {"C 2p": {"electrons_per_atom": 2.7, "centre_eV": -4.78, "lower_mark_eV": -9.4, "upper_mark_eV": -0.8}, "H 1s": {"electrons_per_atom": 0.6, "centre_eV": -6.81, "lower_mark_eV": -10.2, "upper_mark_eV": -3.5}, "O 2p": {"electrons_per_atom": 4.9, "centre_eV": -3.28, "lower_mark_eV": -7.1, "upper_mark_eV": -1.2}, "N 2p": {"electrons_per_atom": 4.2, "centre_eV": -5.25, "lower_mark_eV": -9.7, "upper_mark_eV": -0.8}, "S 3p": {"electrons_per_atom": 1.5, "centre_eV": -6.92, "lower_mark_eV": -10.6, "upper_mark_eV": -4.7}, "Cl 3p": {"electrons_per_atom": 5.1, "centre_eV": -2.99, "lower_mark_eV": -6.3, "upper_mark_eV": -0.9}}, "shares_within_0.3_eV_of_the_valence_band_top_percent": {"C 2p": 70, "Cl 3p": 25, "O 2p": 2, "N 2p": 2, "the rest": 1}, "shares_within_0.3_eV_of_the_conduction_band_bottom_percent": {"C 2p": 85, "O 2p": 3, "S 3p": 2, "Cl 3p": 2, "H 1s": 1, "the rest": 8}, "shares_of_the_highest_filled_state_percent": {"C 2p": 71, "Cl 3p": 25, "O 2p": 1, "N 2p": 1, "the rest": 1}, "shares_of_the_lowest_empty_state_percent": {"C 2p": 84, "O 2p": 4, "S 3p": 2, "Cl 3p": 1, "H 1s": 1, "the rest": 7}}, "ground_state": {"method": "r²SCAN+rVV10", "program": "our DFT code", "energy_above_hull_meV_per_atom": 191, "magnetic_order": "none"}, "notes_on_the_results": {"notes": ["What a shell has below the lowest energy that is counted, as in the 2s bands of N, O and F, is left out, so its count can be short. That limit may run through a band here, so the marks and centres of H 1s and S 3p may depend on it."]}, "run_times": {"this_property": ["Our DFT code, r²SCAN+rVV10 single point with density of states (50 atoms, 48 k-points, 405-point k-mesh for the density of states): 2.3 min on 16 vCPUs (Intel Xeon)."]}}